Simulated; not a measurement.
{"formula": "Cs2TlAgBr6", "space_group": "Fm-3m", "property": "the gap, split-off energies, and Rashba and valley splittings of an insulator", "method": {"name": "a study of the band edges with spin–orbit coupling, starting from the crystal as relaxed in HSE06", "program": "dft", "settings": {"functional": "r2SCAN"}, "run_in": "r²SCAN with spin–orbit coupling", "as_run": ["The DFT code calculated the crystal again in r²SCAN with spin–orbit coupling, self-consistently and with no atom moved."], "in_general": "The DFT code finds the band edges self-consistently with spin–orbit coupling, on the ground state's structure. A Rashba or other linear coefficient is half the slope at which the spins' branches part, from where time reversal joins them. In r²SCAN, split-off energies lie typically 5% under the measurements in Carrier and Wei (arXiv:cond-mat/0403409). One giant Rashba splitting matches Sakano's photoemission (arXiv:1205.3005). The gaps are too narrow. The DFT code gives the levels and spins. Our own scripts take their differences and slopes, and take the crystal field out of a split-off energy by Hopfield's model."}, "notes": ["The DFT code calculated the crystal again in r²SCAN with spin–orbit coupling, self-consistently and with no atom moved."], "values": {"band_gap_with_spin–orbit_coupling_in_r²SCAN_in_eV": 0, "split-off_energy_of_the_valence_edge_in_r²SCAN_in_eV": null, "spin_splitting_at_the_valence_edge_in_r²SCAN_in_meV": null, "linear_coefficient_of_the_valence_edge's_spin_splitting_in_r²SCAN_in_eV_Å": null, "share_of_Rashba's_pattern_in_the_valence_edge's_spins_in_r²SCAN_in_%": null, "share_of_the_valence_edge's_spins_on_one_axis_in_r²SCAN_in_%": null, "overall_share_of_the_valence_edge's_spins_on_one_axis_in_r²SCAN_in_%": null, "split-off_energy_of_the_conduction_edge_in_r²SCAN_in_eV": null, "spin_splitting_at_the_conduction_edge_in_r²SCAN_in_meV": null, "linear_coefficient_of_the_conduction_edge's_spin_splitting_in_r²SCAN_in_eV_Å": null, "share_of_Rashba's_pattern_in_the_conduction_edge's_spins_in_r²SCAN_in_%": null, "share_of_the_conduction_edge's_spins_on_one_axis_in_r²SCAN_in_%": null, "overall_share_of_the_conduction_edge's_spins_on_one_axis_in_r²SCAN_in_%": null, "valley_splitting_of_the_valence_edge_in_r²SCAN_in_meV": null}, "structure": {"cell": {"a": 11.228}, "sites": [["Cs", "8c", 0.25, 0.25, 0.25], ["Tl", "4a", 0, 0, 0], ["Ag", "4b", 0.5, 0.5, 0.5], ["Br", "24e", 0.2464, 0, 0]], "relaxed_in": "HSE06", "starting_structure": "a calculated one from the Materials Project"}, "notes_on_the_results": {"notes": ["Band gap with the coupling: none, or under 0.05 eV, against none without it. So the crystal has no band edges to tell of in this functional."]}, "run_times": {"this_calculation": ["r²SCAN single point (10 atoms, 3×3×3 k-mesh): 4 s on 4 vCPUs (AMD EPYC).", "r²SCAN+SOC single point with band energies (10 atoms, 5×5×5 k-mesh, with a search for the band edges over many further k-points): 7 s on 16 vCPUs (AMD EPYC).", "Together these used 2.1 vCPU-minutes."]}}